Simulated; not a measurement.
{"formula": "Ag3MnCr8S16", "space_group": "R3m", "property": "band gap", "method": {"name": "HSE06, without phonons or spin–orbit coupling", "program": "dft", "known_error": "In our tests HSE06 left no gap in two magnets that are measured to have one of about 1 eV or more."}, "notes": ["The calculation keeps the crystal's symmetry, so it could miss a gap that needs orbitals or charges to order, or atoms to pair.", "The remaining notes are on the crystal's structure and ground state.", "Without a U, r²SCAN can turn an insulating sulfide or selenide with moments into a metal, as r²SCAN did GaV₄S₈ in our tests, though most such metals had no gap in HSE06 either.", "r²SCAN can give a metal moments that are too large, or that the real one lacks, and can choose the wrong order."], "caution": "The crystal's structure or ground state is in some doubt; see the notes after the results.", "structure": {"cell": {"a": 7.167, "c": 35.087}, "sites": [["Ag", "3a", 0, 0, 0], ["Ag", "3a", 0, 0, 0.1252], ["Ag", "3a", 0, 0, 0.4996], ["Mn", "3a", 0, 0, 0.6245], ["Cr", "3a", 0, 0, 0.3134], ["Cr", "3a", 0, 0, 0.8118], ["Cr", "9b", 0.165, 0.835, 0.8954], ["Cr", "9b", 0.1659, 0.8341, 0.3955], ["S", "3a", 0, 0, 0.1951], ["S", "3a", 0, 0, 0.43], ["S", "3a", 0, 0, 0.6917], ["S", "3a", 0, 0, 0.9304], ["S", "9b", 0.1479, 0.8521, 0.7678], ["S", "9b", 0.1529, 0.8471, 0.2692], ["S", "9b", 0.1851, 0.8149, 0.023], ["S", "9b", 0.1857, 0.8143, 0.5228]], "relaxed_in": "r²SCAN", "starting_structure": "a guess, made by putting other elements into another crystal's structure, and relaxing or resizing it with learned potentials"}, "values": {"band_gap_eV": 0.0}, "ground_state": {"method": "r²SCAN", "program": "dft", "energy_above_hull_meV_per_atom": 2, "band_gap_eV": 0.0, "magnetic_order": "ferromagnetic"}, "notes_on_the_results": {"notes": ["It isn't counted as a half-metal in HSE06: the minority spin has a gap of 2.52 eV, but the Fermi level lies at or beyond its lower edge.", "The remaining notes are on the crystal's structure and ground state.", "The Mn ions lie on a symmetry axis and, by a rough count from the net moment, may have their d level partly filled, and no run started from a Jahn–Teller distortion that alternates from ion to ion. So r²SCAN could have missed a gap that needs such a distortion, or an order of the orbitals or charges.", "The ground state's Fermi level lies about 0.4 eV below a gap of about 1.1 eV, with 3 holes between them for every 28 atoms."]}, "run_times": {"this_property": ["HSE06 single point with band energies, 2 runs (28 atoms, 32 k-points, bands at 2 k-points, spin-polarised): 2.3 to 2.9 min each on 32 vCPUs (AMD EPYC).", "PBEsol+U single point, 6 runs (28 atoms, 4 k-points, spin-polarised): 10 to 19 s each on 4 vCPUs (AMD EPYC), summing to 83 s.", "PBEsol+U search for the lowest filling of the orbitals (28 atoms, 4 k-points, spin-polarised, light settings): 15 s on 4 vCPUs (AMD EPYC).", "Together these used 2.9 vCPU-hours."]}}